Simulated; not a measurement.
{"formula": "LiScSeS", "space_group": "R3m", "property": "spin–orbit splittings at the band edges", "method": {"name": "r²SCAN with spin–orbit coupling", "program": "dft", "known_error": "In our tests on 11 semiconductors with no atom heavier than tellurium, r²SCAN's split-off energies were typically 5% under the measured ones (in Carrier and Wei, arXiv:cond-mat/0403409), while its gaps are usually too narrow, and its spin splittings have had only one test against measurement (Sakano et al., arXiv:1205.3005)."}, "notes": ["The bands, and so the gap, were made self-consistent with spin–orbit coupling, with no atom moved.", "Coordinates of k are in the reciprocal axes of the conventional cell.", "The remaining notes are on the crystal's structure and ground state.", "The gap in r²SCAN is typically 20 to 30% too narrow, by our tests."], "structure": {"cell": {"a": 3.773, "c": 18.729}, "sites": [["Li", "3a", 0, 0, 0], ["Sc", "3a", 0, 0, 0.4923], ["Se", "3a", 0, 0, 0.2435], ["S", "3a", 0, 0, 0.7499]], "relaxed_in": "r²SCAN", "starting_structure": "a calculated one from the Open Quantum Materials Database"}, "values": {"r²SCAN_gap_without_the_coupling_eV": 1.55, "r²SCAN_gap_with_the_coupling_eV": 1.44, "valence_top_at": "Γ", "conduction_bottom_at": "zone-boundary point k = (0, 0.5, 1)", "valence_split_off_energy_eV": 0.3, "valence_spin_splitting_meV": 0, "valence_spin_splitting_coefficient_α_eV_Å": "under 0.05", "conduction_spin_splitting_meV": 0, "conduction_spin_splitting_coefficient_α_eV_Å": "under 0.05"}, "ground_state": {"method": "r²SCAN", "program": "dft", "energy_above_hull_meV_per_atom": 7, "magnetic_order": "none"}, "notes_on_the_results": {"notes": ["Without the coupling, the valence edge at Γ has three levels within 269 meV. With it, the second pair of levels there lies 139 meV lower than the first, and the third 453 meV lower. That fits one threefold level which the crystal field has split, with a split-off energy of 297 meV, though the levels' orbitals weren't examined.", "Without the coupling, the conduction edge isn't a threefold level that lies clear of the other bands, so it gets no split-off energy.", "Spins at the valence edge: the band's two branches lie within 1 meV of each other. Near Γ they have no splitting that is linear in k, or one with a coefficient under 0.05 eV Å.", "Spins at the conduction edge: the band's two branches lie within 1 meV of each other. Near the zone-boundary point k = (0, 0.5, 1) they have no splitting that is linear in k, or one with a coefficient under 0.05 eV Å. The fit gives about 0.034, which is too small to be resolved here."]}, "run_times": {"this_property": ["r²SCAN+SOC single point with band energies (4 atoms, 108 k-points, with a search for the band edges over many further k-points): 7 s on 4 vCPUs (AMD EPYC)."]}}